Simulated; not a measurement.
{"formula": "CaPd3Au2", "space_group": "P6/mmm", "property": "electric field gradients and quadrupole couplings", "method": {"name": "r²SCAN", "program": "our DFT code", "known_error": "These runs use's own PAW data, which differ from the ground state's."}, "notes": ["The gradients are for atoms at rest. Vzz is the tensor's principal value of largest size. A coupling is the size of eQVzz/h, for the isotope's tabulated quadrupole moment Q (Stone, IAEA, INDC(NDS)-0833, 2021).", "Spin–orbit coupling is left out, which can move the gradients at and beside Au. In our tests it moved some heavy elements' by next to nothing, and Bi's in Bi₂Se₃ by over half."], "caution": "Some of these results are doubtful; see the notes after them.", "structure": {"cell": {"a": 5.392, "c": 4.516}, "sites": [["Ca", "1a", 0, 0, 0], ["Pd", "3g", 0.5, 0, 0.5], ["Au", "2c", "1/3", "2/3", 0]], "relaxed_in": "r²SCAN", "starting_structure": "a calculated one from the Alexandria database"}, "values": {"sites": {"Ca": {"Vzz_1e21_V_per_m2": 2.49, "asymmetry": 0.0, "isotope": "43Ca", "quadrupole_coupling_size_MHz": 2.45, "highest_NQR_line_MHz": 0.525}, "Pd": {"Vzz_1e21_V_per_m2": 6.25, "asymmetry": 0.26, "isotope": "105Pd", "quadrupole_coupling_size_MHz": 99.8, "highest_NQR_line_MHz": 29.6}, "Au": {"Vzz_1e21_V_per_m2": -23.7, "asymmetry": 0.0, "Vzz_axis": "along c", "isotope": "197Au", "quadrupole_coupling_size_MHz": 313, "highest_NQR_line_MHz": 156}}}, "ground_state": {"method": "r²SCAN", "program": "our DFT code", "energy_above_hull_meV_per_atom": 0, "magnetic_order": "none"}, "notes_on_the_results": {"notes": ["By Löwdin's projections in our DFT code, Au's d orbitals hold 9.71 electrons, and dxy + dx²−y² − (dxz + dyz)/2 − dz² is +0.05, with z along the axis of Vzz. These counts move charge from anions to cations, so they compare only between sites with like neighbours, and to about 0.03 electron. A positive imbalance makes Vzz more positive, but uneven p orbitals, which aren't counted, often outweigh it.", "The gradient at Pd is what is left of large parts that cancel. In our repeats of gradients over 0.3 × 10²¹ V/m² that passed our other checks, our DFT code's and VASP's sizes differed by over a quarter at 3 of 36 sites of Pd.", "The gradient at Au is less sure than the known error says. Those of linear gold(I) were 11 to 38% too small, and those of square-planar gold(III) up to 1.9 mm/s off, most of all where the measured one is near zero.", "At Ca and Pd, a coarser mesh of k-points may change the gradient by up to a quarter, or by 0.04 × 10²¹ V/m² where it is small."]}, "run_times": {"this_property": ["Our DFT code, r²SCAN single point with electric field gradients (6 atoms, 4,050 k-points): 60 s on 4 vCPUs (Intel Xeon).", "Our DFT code, r²SCAN single point with electric field gradients on a coarser k-mesh as a check (6 atoms, 2,016 k-points): 22 s on 4 vCPUs (Intel Xeon).", "Our DFT code, r²SCAN single point (6 atoms, 891 k-points): 16 s on 4 vCPUs (AMD EPYC).", "Together these used 6.5 vCPU-minutes."]}}